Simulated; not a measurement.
{"formula": "Ca2Hf7O16", "space_group": "R-3", "property": "barrier to an ion's migration", "of": {"ion": "Ca", "charge": 2, "mechanism": "vacancy", "path": "the easiest"}, "method": {"name": "r²SCAN in a supercell, on paths from nudged elastic bands in the learned potential PET-MAD", "program": "The DFT code, with UPET 0.3.1 and ASE 3.30 for the paths", "known_error": "For doubly charged ions in crystals without moments we have compared only four barriers with measurements, which plain r²SCAN missed by 0.1 to 0.3 eV, three of them too low."}, "notes": ["The barrier is the least energy, above the lowest form of one isolated vacancy, at which the hops that were found join into an endless path. The energy to make the vacancy, its binding to other defects, and zero-point motion are left out.", "The supercell has 100 atoms and repeats every 11.4 Å, with the crystal's lattice held. The vacancy is made by removing Ca²⁺, against a uniform background charge, so no polaron goes with it.", "The potential's own figures, the neighbours at the saddle and the size corrections come from structures that the learned potential PET-MAD relaxed and DFT didn't. The potential was trained on r²SCAN, and has no notion of charge.", "Each energy has its own size correction, for the strain between the defect and its periodic copies, which the potential finds in a cell of 200 atoms. By a sum over point charges, the charge's interaction with its copies makes the barrier too high by about 0.5 eV divided by the static permittivity, which wasn't calculated.", "The search follows a limited number of forms and hops, and can miss a lower path.", "Fixed settings of the search for hops, unless a run says otherwise: BFGS relaxes the defect's forms to 0.015 eV/Å or for 150 steps, whichever comes first. Each hop is first relaxed halfway along, in up to 5 of the roomiest ways past the atoms in between. Only hops that may bear on a barrier, and a few more, get a band, by one of those ways. Another way gets one only if its middle lies below that band's top, so a lower way can be missed. A band starts with 5 to 9 images between its ends, and has springs of 1 eV/Å² and the improved tangent. FIRE moves it to 0.3 eV/Å or for 25 steps, and then, with its top image climbing and looser limits for the others, to 0.04 eV/Å or for 80 steps. A band that passes a resting place is split there. A top image that hasn't settled is then moved on its own, by BFGS. A hop is given up if its ends relax to other places, if over 0.12 eV/Å is left on its top image, or if an atom jumps over 2.2 Å between images. In a larger cell BFGS relaxes each form and saddle to 0.01 eV/Å or for 110 steps, with a saddle kept from moving along its band. Any band still running 120 minutes into the search is stopped, and so is any relaxation at 180 minutes.", "Fixed settings of DFT's correction of a hop: it takes up to 10 quasi-Newton steps, which start from the potential's force constants and move no atom over 0.2 Å. They end once the next is predicted to change the energy by under 0.02 eV, or 0.06 after the last that is allowed, and that change is added. A saddle whose first forces reach 0.15 eV/Å (rms) is also tested by a step off it, if any step is left.", "The values leave out spin–orbit coupling.", "The remaining notes are on the crystal's structure and ground state.", "The gap in r²SCAN is typically 20 to 30% too narrow, by our tests."], "caution": "Some of these results are doubtful; see the notes after them.", "values": {"barrier_eV": 1.29, "path_crosses_the_crystal": "in the ab plane", "hops_calculated_in_DFT": [{"between": "two Ca sites", "length_Å": 3.65, "direction": "along ⟨1 −1 0⟩", "saddle_above_the_lowest_form_eV": 1.29}], "neighbours_of_the_moving_ion": {"at_the_limiting_saddle": "3 O at 2.21 to 2.40 Å, 3 more O at 2.63 to 2.79 Å and 3 Hf at 3.06 to 3.48 Å", "nearest_other_atom_there": "O at 3.29 Å", "nearest_O_there_had_they_not_moved": "1.77 to 2.48 Å", "nearest_O_when_it_is_on_its_lattice_site": "8 at 2.45 to 2.55 Å"}, "size_correction_in_the_barrier_eV": -0.01, "by_the_learned_potential_alone": {"barrier_eV": 1.25, "energies_along_the_limiting_hop_without_size_correction_eV": [0.01, 0.17, 0.5, 1.02, 1.26, 1.03, 0.51, 0.15, 0.0], "limiting_hop_bows_by_Å": 0.5}}, "structure": {"cell": {"a": 6.327, "c": 26.355}, "sites": [["Ca", "6c", 0, 0, 0.3333], ["Hf", "3a", 0, 0, 0], ["Hf", "18f", 0.0016, 0.3725, 0.8859], ["O", "6c", 0, 0, 0.238], ["O", "6c", 0, 0, 0.4263], ["O", "18f", 0.0076, 0.2882, 0.9596], ["O", "18f", 0.0135, 0.2876, 0.1361]], "relaxed_in": "r²SCAN", "starting_structure": "a calculated one from the Materials Project"}, "ground_state": {"method": "r²SCAN", "program": "dft", "energy_above_hull_meV_per_atom": 3, "magnetic_order": "none"}, "notes_on_the_results": {"notes": ["For the vacancy and the saddle, DFT's energy is that of a structure which the potential relaxed and DFT didn't, since DFT's forces on it were already small.", "On the potential's vacancy and saddle, r²SCAN found forces of 0.06 eV/Å (rms), for which the change from relaxing, under 0.02 eV, was only estimated.", "No barrier is given for all three directions, since Ca's sites don't join up in all three directions by hops of up to 6.3 Å, the longest that the search follows.", "In the supercell the potential has 1.26 eV for the saddle that limits its own easiest path, and on the same structures, with no atom moved, a second potential, PET-OMat, has 1.18 eV."]}, "run_times": {"this_property": ["The learned potential PET-MAD, relaxations and nudged elastic bands for a vacancy's hops, then single points of the smaller cell in PET-OMat (99 atoms, at least 1 path, minima and saddles relaxed again with 199 atoms): 3.5 min on 16 vCPUs (AMD EPYC).", "The learned potential PET-MAD, finite-difference Hessian to precondition DFT's steps, 2 runs (99 atoms): 2.1 to 2.2 min each on 4 vCPUs (AMD EPYC).", "r²SCAN single point, 2 runs (99 atoms, 1 k-point, charged cell): 49 to 50 s each on 4 vCPUs (AMD EPYC).", "Together these used 80 vCPU-minutes."]}}